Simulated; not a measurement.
{"formula": "Bi(NO3)3", "space_group": "P2_1/c", "property": "one free layer's structure and bands, and the energy to peel it off the crystal", "method": {"name": "r²SCAN+rVV10, with HSE06 for the gap that is marked so", "program": "dft", "known_error": "In our tests its exfoliation energies lay within the wide scatter of measurements for three crystals and 35% under the one measurement for a fourth, the gaps of 11 monolayers were on average a fifth narrower than tunnelling spectra give on a substrate (which itself narrows them), and the ionisation energies of three dichalcogenides were within 0.15 eV of the usual values on a substrate, so that with the narrow gaps their affinities came out 0.4 to 0.6 eV too large, while wide-gap BN's ionisation energy was 1.5 eV too small. Those tests were all without HSE06."}, "notes": ["X lies along the layer's a, and Y along its b.", "The layer's other figures leave out spin–orbit coupling.", "The shortest contact between the crystal's layers is O–O.", "The layer was relaxed with about 14 Å of vacuum between its images, keeping its symmetry, and wasn't tested for distortions or unstable vibrations. Its cell is converged to about 0.3% by its stress, with any steps made between relaxations in fixed cells.", "The space group and the ground state are the bulk crystal's, as are the sizes of the errors in the later notes, though their warnings about the method hold for the layer too.", "The remaining notes are on the crystal's structure and ground state.", "Without spin–orbit coupling, a wide gap in r²SCAN+rVV10 of an oxide of Bi is typically within about 10% of the measured edge of absorption.", "With spin–orbit coupling a gap in r²SCAN+rVV10 is usually too narrow, so it needn't be nearer the real one than the gap without."], "caution": "Some of these results are doubtful; see the notes after them.", "values": {"exfoliation_energy_meV_per_Å2": 14.6, "exfoliation_energy_meV_per_atom": 17, "layer_band_gap_eV": 3.88, "layer_gap_is_direct": null, "layer_least_direct_gap_eV": 3.88, "layer_least_direct_gap_at": "a point 0.8 of the way from Γ to X", "layer_band_gap_hse06_eV": 5.15, "layer_band_gap_with_spin_orbit_eV": 3.54, "layer_ionisation_energy_eV": 8.69, "layer_electron_affinity_eV": 4.82, "layer_magnetic_order": "none", "layer_thickness_between_outermost_nuclei_Å": 9.6, "layer_strain_when_freed_percent": {"least": -0.2, "greatest": 0.3}, "layer_spacing_in_the_crystal_Å": 10.89, "shortest_contact_between_layers_Å": 2.93}, "structure": {"free_layer": {"layer_group_in_its_standard_setting": "p2_1/b11", "cell": {"a": 6.269, "b": 9.798, "gamma": 90.0}, "columns": ["element", "x", "y", "height_Å"], "atoms": [["Bi", 0.1592, 0.8004, -2.541], ["Bi", 0.3408, 0.3004, -2.541], ["Bi", 0.6592, 0.6996, 2.541], ["Bi", 0.8408, 0.1996, 2.541], ["N", 0.1983, 0.0537, -4.159], ["N", 0.3017, 0.5537, -4.159], ["N", 0.7177, 0.8243, -3.154], ["N", 0.7823, 0.3242, -3.154], ["N", 0.6278, 0.1584, -0.026], ["N", 0.8722, 0.6584, -0.026], ["N", 0.1278, 0.3416, 0.026], ["N", 0.3722, 0.8416, 0.026], ["N", 0.2177, 0.6758, 3.154], ["N", 0.2823, 0.1758, 3.154], ["N", 0.6983, 0.4463, 4.159], ["N", 0.8017, 0.9463, 4.159], ["O", 0.2461, 0.6537, -4.801], ["O", 0.2539, 0.1537, -4.801], ["O", 0.1325, 0.9455, -4.659], ["O", 0.3675, 0.4455, -4.659], ["O", 0.6749, 0.2313, -3.696], ["O", 0.8251, 0.7313, -3.696], ["O", 0.5306, 0.8449, -3.477], ["O", 0.9694, 0.3449, -3.477], ["O", 0.2096, 0.0584, -2.86], ["O", 0.2904, 0.5584, -2.86], ["O", 0.6924, 0.3986, -2.279], ["O", 0.8076, 0.8986, -2.279], ["O", 0.547, 0.1392, -1.152], ["O", 0.953, 0.6392, -1.152], ["O", 0.0821, 0.2378, -0.655], ["O", 0.4179, 0.7379, -0.655], ["O", 0.2431, 0.9271, -0.431], ["O", 0.2569, 0.4271, -0.431], ["O", 0.7431, 0.5729, 0.431], ["O", 0.7569, 0.0729, 0.431], ["O", 0.5821, 0.2622, 0.655], ["O", 0.9179, 0.7621, 0.655], ["O", 0.047, 0.3608, 1.152], ["O", 0.453, 0.8608, 1.152], ["O", 0.1924, 0.1014, 2.279], ["O", 0.3076, 0.6014, 2.279], ["O", 0.7096, 0.4416, 2.86], ["O", 0.7904, 0.9416, 2.86], ["O", 0.0306, 0.6551, 3.477], ["O", 0.4694, 0.1551, 3.477], ["O", 0.1749, 0.2687, 3.696], ["O", 0.3251, 0.7687, 3.696], ["O", 0.6325, 0.5545, 4.659], ["O", 0.8675, 0.0545, 4.659], ["O", 0.746, 0.8463, 4.801], ["O", 0.754, 0.3463, 4.801]], "relaxed_in": "r²SCAN+rVV10"}, "bulk_crystal": {"cell": {"a": 10.906, "b": 6.281, "c": 9.77, "beta": 93.16}, "sites": [["Bi", "4e", 0.2335, 0.1536, 0.2166], ["N", "4e", -0.0018, 0.1324, 0.6581], ["N", "4e", 0.2924, 0.7149, 0.2021], ["N", "4e", 0.3843, 0.2092, 0.9744], ["O", "4e", 0.0399, 0.262, 0.5753], ["O", "4e", 0.0598, 0.0879, 0.7667], ["O", "4e", 0.1046, 0.5497, 0.8688], ["O", "4e", 0.2153, 0.6998, 0.6166], ["O", "4e", 0.2652, 0.217, 0.9596], ["O", "4e", 0.3224, 0.527, 0.1907], ["O", "4e", 0.3385, 0.6715, 0.7975], ["O", "4e", 0.4288, 0.1398, 0.0853], ["O", "4e", 0.4448, 0.2289, 0.3805]], "relaxed_in": "r²SCAN+rVV10", "starting_structure": "a guess, made by putting other elements into another crystal's structure, and relaxing or resizing it with learned potentials"}}, "ground_state": {"method": "r²SCAN+rVV10", "program": "dft", "energy_above_hull_meV_per_atom": 0, "magnetic_order": "none"}, "notes_on_the_results": {"notes": ["The layer's gap comes out indirect, with its valence top at a point 0.7 of the way from Γ to X and its conduction bottom at a point 0.9 of the way from Γ to X, but by under 0.1 eV, too little for the method to settle.", "In HSE06, by the DFT code, at the same positions and without spin–orbit coupling, the layer's gap is 5.15 eV, direct or nearly so. The nitrate ion also absorbs light near 4.1 eV, by an excitation within the ion, which a band gap leaves out (in water at 303 nm: Holliman et al., 2017, Sci. Rep. 7, 11105). The crystal's gap in HSE06 is 5.11 eV.", "In the DFT code's r²SCAN+rVV10, the layer's gap is 3.54 eV with spin–orbit coupling and 3.88 eV without. The edges weren't searched for, so the gap with it may be narrower.", "The remaining notes are on the crystal's structure and ground state.", "The ground state's band edges weren't searched for again with spin–orbit coupling, so its gap with that may be too wide."]}, "run_times": {"this_property": ["r²SCAN+rVV10 single point, 13 runs (52 atoms): from 13 s to 18 s (both of those: 36 k-points) on 16 vCPUs (AMD EPYC), summing to 3.3 min.", "r²SCAN+rVV10 relaxation in a fixed cell, 4 runs (52 atoms, 12 k-points, cell with vacuum): from 38 s (8 steps) to 48 s (12 steps) on 16 vCPUs (AMD EPYC), summing to 2.8 min.", "r²SCAN+rVV10 single point with band energies, 4 runs (52 atoms, cell with vacuum): from 39 s (8 k-points, bands at 21 k-points) to 69 s (8 k-points, bands at 55 k-points) on 16 vCPUs (AMD EPYC), summing to 3.5 min.", "HSE06 single point with band energies, 2 runs (52 atoms, bands at 3 k-points): 33 s (12 k-points) and 77 s (6 k-points, cell with vacuum) on 32 vCPUs (AMD EPYC).", "r²SCAN+rVV10+SOC single point with band energies (52 atoms, 6 k-points, bands at 15 k-points, cell with vacuum): 69 s on 16 vCPUs (AMD EPYC).", "Together these used 3.8 vCPU-hours."]}}